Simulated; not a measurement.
{"formula": "CuGaS2", "space_group": "I-42d", "property": "the elastic constants, and the bulk, shear and Young's moduli", "method": {"name": "small strains, starting from the crystal as relaxed in OFR2", "program": "VASP 6.6.1", "run_in": "OFR2", "as_run": ["VASP strained the relaxed crystal, in OFR2."], "in_general": "The cell is strained slightly along each independent direction, its atoms are relaxed, and the elastic constants are read from the stresses, in the ground state's own method and magnetic order. The moduli are Hill's means for a dense polycrystal at 0 K. They say how a perfect crystal gives at first, and nothing of when it yields or breaks. Our DFT code, VASP or ABINIT gives the forces and stresses, and our own scripts fit the constants to them. Outside our DFT code they also relax the atoms, and they correct VASP's stress for its cutoff."}, "notes": ["VASP strained the relaxed crystal, in OFR2."], "caution": "Some of these results are doubtful; see the notes after them.", "structure": {"cell": {"a": 5.296, "c": 10.489}, "sites": [["Cu", "4a", 0, 0, 0], ["Ga", "4b", 0, 0, 0.5], ["S", "8d", 0.2474, 0.25, 0.125]], "relaxed_in": "OFR2", "starting_structure": "a measured one from the Crystallography Open Database"}, "values": {"bulk_modulus_in_GPa": 86, "shear_modulus_in_GPa": 37, "Young's_modulus_in_GPa": 97}, "notes_on_the_results": {"notes": ["Elastic constants in GPa (atoms relaxed under strains of about 1%, x along a and y in the plane of a and b): C₁₁ = 113, C₁₂ = 66.6, C₁₃ = 73.8, C₃₃ = 123, C₄₄ = 51.4, C₆₆ = 51.8.", "A polycrystal, by Hill's mean: bulk modulus 86.1 GPa, shear modulus 36.9 GPa, Young's modulus 96.9 GPa, Poisson's ratio 0.31.", "The constants are rough, as the different strains' results disagree by up to 6 GPa."], "on_the_method": {"caveats": ["The constants are rough, as the different strains' results disagree by up to 6 GPa."]}}, "run_times": {"this_calculation": ["The learned potential PET-OMat, finite-difference Hessian to precondition DFT's relaxation, 4 runs (8 atoms): 12 to 13 s each on 4 vCPUs (AMD EPYC), summing to 51 s.", "VASP, OFR2 relaxation in a fixed cell for the elastic constants, 4 runs (8 atoms, 392 k-points, 3 steps): 3.5 to 7.6 min each on 16 vCPUs, summing to 21 min.", "Together these used 5.6 vCPU-hours."]}}